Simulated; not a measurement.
{"formula": "ScNi5", "space_group": "P6/mmm", "property": "magnetic moments under pressure", "method": {"name": "r²SCAN, from cells of slightly less and more volume with the shape and atoms relaxed, at 0 K", "program": "dft", "known_error": "In our tests of r²SCAN on three strongly magnetic metals, the net moment's fall with pressure was within 12% of the measured one in two of them, but three times too small in YFe₂, and in 29 crystals whose d ln m/d ln V was 1 or more, another meta-GGA found no magnetic order in half, and typically differed by a factor of two in the rest."}, "notes": ["The remaining notes are on the crystal's structure and ground state.", "r²SCAN can give a metal moments that are too large, or that the real one lacks, and can choose the wrong order."], "values": {"log_moment_slope_with_log_volume": 1.4, "hydrostatic_bulk_modulus_GPa": 177}, "structure": {"cell": {"a": 4.701, "c": 3.916}, "sites": [["Sc", "1a", 0, 0, 0], ["Ni", "2c", "1/3", "2/3", 0], ["Ni", "3g", 0.5, 0, 0.5]], "relaxed_in": "r²SCAN", "starting_structure": "a measured one from the Crystallography Open Database"}, "ground_state": {"method": "r²SCAN", "program": "dft", "energy_above_hull_meV_per_atom": 14, "magnetic_order": "ferromagnetic"}, "notes_on_the_results": {"notes": ["With 2% less and more volume (steps of 0.02 in ln V), and the shape and atoms relaxed, in the same magnetic order, the pressure changes by +3.70 and −3.37 GPa, which is a bulk modulus of 177 GPa. Each 1% of volume changes a by 0.36% and c by 0.29%.", "The integral of the spin density's size, which is 0.48 μB per atom, changes by −2.76% when squeezed and by +2.82% when stretched, so d ln m/d ln V is 1.40. The net moment changes by −0.040 and +0.040 μB per formula unit."]}, "run_times": {"this_property": ["r²SCAN relaxation in a fixed cell, 5 runs (6 atoms, 1,573 k-points, spin-polarised, 1 step): 7 to 8 s each on 16 vCPUs (AMD EPYC), summing to 39 s."]}}